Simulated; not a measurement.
{"formula": "Gd2Mo4O15", "space_group": "P-1", "property": "pair of antisites", "of": {"defect": "Gd and Mo on each other's sites", "charge": 0}, "method": {"name": "r²SCAN supercell, relaxed in a fixed cell", "program": "dft", "known_error": "It wasn't checked against measurement; in seven tests a larger cell changed it by up to 0.34 eV, and may change it by more where the two atoms aren't neighbours or leave their sites."}, "notes": ["Only the neutral defect was calculated, though in a crystal with a gap a charged one may cost less.", "An element's sites are numbered in the order in which the structure lists them.", "The remaining notes are on the crystal's structure and ground state.", "The gap in r²SCAN is typically 20 to 30% too narrow, by our tests.", "r²SCAN can choose the wrong magnetic order, or give one to a crystal that really has none."], "caution": "The crystal's structure or ground state is in some doubt; see the notes after the results.", "structure": {"cell": {"a": 9.344, "b": 10.924, "c": 11.472, "alpha": 104.42, "beta": 109.26, "gamma": 108.98}, "sites": [["Gd", "2i", 0.2142, 0.5561, 0.5894], ["Gd", "2i", 0.2355, 0.7239, 0.1754], ["Gd", "2i", 0.3358, 0.1598, 0.7981], ["Mo", "2i", 0.0664, 0.3687, 0.2023], ["Mo", "2i", 0.0859, 0.8115, 0.4473], ["Mo", "2i", 0.0885, 0.032, 0.1818], ["Mo", "2i", 0.2666, 0.4823, 0.9188], ["Mo", "2i", 0.4153, 0.2771, 0.5187], ["Mo", "2i", 0.4765, 0.0654, 0.1337], ["O", "1a", 0, 0, 0], ["O", "2i", 0.0301, 0.4349, 0.3419], ["O", "2i", 0.0339, 0.6594, 0.4881], ["O", "2i", 0.0529, 0.4204, 0.8865], ["O", "2i", 0.0954, 0.0049, 0.8013], ["O", "2i", 0.1034, 0.1993, 0.666], ["O", "2i", 0.1085, 0.8783, 0.1671], ["O", "2i", 0.1199, 0.7132, 0.9491], ["O", "2i", 0.1485, 0.2452, 0.2251], ["O", "2i", 0.1892, 0.9655, 0.5939], ["O", "2i", 0.2197, 0.51, 0.1984], ["O", "2i", 0.2271, 0.8078, 0.3774], ["O", "2i", 0.2453, 0.1178, 0.3807], ["O", "2i", 0.2896, 0.5169, 0.7825], ["O", "2i", 0.3259, 0.1103, 0.1653], ["O", "2i", 0.3344, 0.3545, 0.9448], ["O", "2i", 0.3324, 0.786, 0.7524], ["O", "2i", 0.3409, 0.4035, 0.5474], ["O", "2i", 0.3836, 0.6447, 0.0655], ["O", "2i", 0.4156, 0.0596, 0.9602], ["O", "2i", 0.4159, 0.6649, 0.5213], ["O", "2i", 0.4535, 0.9268, 0.198], ["O", "2i", 0.4739, 0.2353, 0.6619]], "relaxed_in": "r²SCAN", "starting_structure": "a measured one from the Crystallography Open Database"}, "values": {"energy_to_exchange_two_nearby_atoms_eV": null}, "ground_state": {"method": "r²SCAN", "program": "dft", "energy_above_hull_meV_per_atom": 0, "magnetic_order": "antiferromagnetic", "kind_of_order_is_decided_in_this_method": false}, "notes_on_the_results": {"notes": ["Its energy isn't settled. Of the 68 atoms over 5.0 Å away, it moves 1 by more than the 0.5 Å that is allowed. The largest such move is O's 0.65 Å, so the supercell may be too small for it, or the crystal unstable. In a supercell of 126 atoms that repeats every 11.8 Å, the calculation gave 3.26 eV for the exchange of Gd3–Mo3 (3.95 Å). A lone swap's energy in this crystal may be very different, so nothing here counts as a value. A learned potential (PET-OMat) gave DFT its first guess.", "The remaining notes are on the crystal's structure and ground state.", "The magnetic order is undecided, since the lowest states are too close to rank with confidence."]}, "run_times": {"this_property": ["The learned potential PET-OMat, relaxations of a supercell with an antisite pair (126 atoms, 30 defect positions): 8.6 min on 16 vCPUs (AMD EPYC).", "r²SCAN relaxation in a fixed cell, 4 runs (126 atoms, 4 k-points, spin-polarised): from 4.1 min (10 steps) to 8.2 min (9 steps) on 16 vCPUs (AMD EPYC), summing to 23 min.", "r²SCAN single point, 12 runs (spin-polarised): from 50 s (63 atoms, 8 k-points) to 4.4 min (126 atoms, 12 k-points) on 16 vCPUs (AMD EPYC), summing to 21 min.", "Together these used 14 vCPU-hours.", "Its runs, timed or not, include those on the perfect crystal."]}}